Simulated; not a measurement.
{"formula": "Na3Ba3Bi2As", "space_group": "P-62m", "property": "orbital make-up of the electronic states", "method": {"name": "r²SCAN+rVV10, with Löwdin's projections of the states", "program": "our DFT code", "known_error": "In our tests on 61 crystals, our DFT code and VASP agreed within 0.05 eV on a centre and 1 point on a share nine times in ten, but another choice of orbitals often changes a share by 10 to 60% of itself, and typically moves a centre by 0.1 eV, or by 0.3 for an early metal's d and 0.7 for a metal's p."}, "notes": ["Our DFT code projects the states on free atoms' orbitals, made orthogonal by Löwdin's method, and our own script averages over energy, so counts and shares are approximate.", "A shell's centre is the mean energy of the middle 80% of its filled states, over all its element's atoms, and its marks are the means around their 10% and 90% points. Its count includes its share of the bonds, so a formally empty shell has one too.", "Energies are from the valence-band top, and states are counted down to −17 eV. A shell may have gaps between its marks, so its centre is a mean and needn't be a level. Weight in a distant band can pull a mark far out, and the centre too.", "The shares of the highest filled and the lowest empty state are means over any states that are degenerate with them. Those within 0.3 eV can differ, since a flatter band nearby can outweigh that state.", "The rest of the states lies in shells that aren't named, such as most elements' outer s, or in no orbital, as between the atoms. At the lowest empty state it is so large that the named shells are a poor description. Most metals' empty p shells aren't projected on, so their neighbours' counts and shares take in part of that weight.", "The empty d shell of Ba is projected on for the shares, and not for the counts.", "The d shell of Ba is wide enough to take in part of the neighbours' states, so its weight in the filled states can be too high.", "These states are calculated without spin–orbit coupling, which would split Ba 5p and Bi 6p, and could mix or swap the make-up of the band edges.", "The remaining notes are on the crystal's structure and ground state.", "The ground state's two gaps alone don't show whether spin–orbit coupling has inverted the bands.", "Without spin–orbit coupling, the gap in r²SCAN+rVV10 of a compound of Pb, Bi or Po can be far wider than the real one, as it is in PbTe and Bi₂Te₃.", "With spin–orbit coupling a gap in r²SCAN+rVV10 is usually too narrow, unless the bands are inverted, so it needn't be nearer the real one than the gap without."], "values": {"filled_shells": {"Ba 5p": {"electrons_per_atom": 6.0, "centre_eV": -13.6, "lower_mark_eV": -13.8, "upper_mark_eV": -13.4}, "Bi 6s": {"electrons_per_atom": 1.8, "centre_eV": -9.57, "lower_mark_eV": -9.9, "upper_mark_eV": -9.4}, "Bi 6p": {"electrons_per_atom": 4.9, "centre_eV": -1.05, "lower_mark_eV": -2.0, "upper_mark_eV": -0.4}, "As 4s": {"electrons_per_atom": 1.8, "centre_eV": -9.35, "lower_mark_eV": -9.4, "upper_mark_eV": -9.3}, "As 4p": {"electrons_per_atom": 4.8, "centre_eV": -1.3, "lower_mark_eV": -2.1, "upper_mark_eV": -0.8}}, "shares_within_0.3_eV_of_the_valence_band_top_percent": {"Bi 6p": 78, "Ba 5d": 15, "As 4p": 2, "the rest": 5}, "shares_within_0.3_eV_of_the_conduction_band_bottom_percent": {"Ba 5d": 47, "As 4s": 7, "Bi 6s": 6, "As 4p": 3, "Bi 6p": 2, "the rest": 35}, "shares_of_the_highest_filled_state_percent": {"Bi 6p": 87, "Ba 5d": 8, "the rest": 4}, "shares_of_the_lowest_empty_state_percent": {"Ba 5d": 21, "As 4s": 13, "Bi 6s": 11, "the rest": 56}}, "structure": {"cell": {"a": 8.454, "c": 5.019}, "sites": [["Na", "3f", 0.2327, 0, 0], ["Ba", "3g", 0.6017, 0, 0.5], ["Bi", "2c", "1/3", "2/3", 0], ["As", "1b", 0, 0, 0.5]], "relaxed_in": "r²SCAN+rVV10", "starting_structure": "a calculated one from the Open Quantum Materials Database"}, "ground_state": {"method": "r²SCAN+rVV10", "program": "our DFT code", "energy_above_hull_meV_per_atom": 21, "magnetic_order": "none"}, "notes_on_the_results": {"notes": ["The highest energy at which Ba 5p holds most of the states is −13.41 eV, and the next band begins 3.45 eV above that."]}, "run_times": {"this_property": ["Our DFT code, r²SCAN+rVV10 single point with density of states, 2 runs (9 atoms, 96 k-points, 704-point k-mesh for the density of states): 26 to 38 s each on 16 vCPUs.", "Of these, the runs added for the analysis of the shells (methods run: r²SCAN+rVV10) used 10 vCPU-minutes.", "Of these, the runs added for the analysis of the band edges (methods run: r²SCAN+rVV10) used 6.9 vCPU-minutes.", "A calculation may also rest on runs that weren't added for it."]}}